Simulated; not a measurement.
{"formula": "AgMg2GaTe4", "space_group": "I-42m", "property": "point defect", "of": {"defect": "Li on Mg's site"}, "method": {"name": "r²SCAN+rVV10 supercell at one k-point, searched from several starting structures in PBEsol, corrected for its size, and set against HSE06's band edges", "program": "VASP 6.6.1, with our DFT code for the band edges and the permittivity, and pydefect 0.10.1 for the correction", "known_error": "Twenty-four acceptors' levels were 0.26 eV from measured ones on average, and mostly too deep, and localised holes were up to 0.8 eV too deep; formation energies were 0.5 eV off for Schottky and Frenkel pairs, nearly all in halides, and a like calculation of neutral oxygen vacancies was 0.8 eV off."}, "notes": ["Charges from +1 to −1 were calculated, in a supercell of 48 atoms whose images lie 11.9 Å apart. There, at one mean-value k-point, away from Γ, VASP relaxed eight defect structures with PBEsol, and then, with r²SCAN+rVV10, the best at each charge that the defect held. A relaxation stops, often at its first step in the second functional, once it is predicted to gain under 4 meV more in the first or 8 meV in the second, and that gain is counted. One that runs out of steps may have up to 50 meV left. The size correction (after Kumagai and Oba) uses a static permittivity of 8.9.", "Only the nearest neighbours are listed, so longer bonds may be left out.", "The remaining notes are on the crystal's structure and ground state.", "r²SCAN+rVV10 puts Cu's and Ag's filled d levels too high, so such a compound's gap is typically 0.6 to 1.1 eV too narrow, and can close.", "With spin–orbit coupling a gap in r²SCAN+rVV10 is usually too narrow, so it needn't be nearer the real one than the gap without."], "caution": "Some of these results are doubtful; see the notes after them.", "values": {"host_band_gap_eV": 2.18, "stable_charges": [0, -1], "further_charges_may_be_stable": true, "transition_levels": [{"charges": "0/-1", "above_valence_band_eV": 0.34, "below_conduction_band_eV": 1.84}], "formation_energy_with_fermi_level_at_valence_band_top_eV": {"0": 0.81, "-1": 1.15}, "formation_energy_with_fermi_level_in_mid_gap_eV": 0.06, "growth_for_these_energies": {"favours_the_defect": "most", "chemical_potentials_from_elements_at_0_K_eV": {"Li": -1.74, "Mg": -1.97}, "in_equilibrium_with": ["the phases into which the crystal would decompose, in its place", "solid MgTe from the Materials Project", "solid AgGaTe₂ from the Materials Project", "solid Ag₂Te from the Materials Project", "solid MgTe₂ from the Materials Project", "solid LiAgGa₂Te₄ from OQMD"]}, "unpaired_electrons": {"0": 1, "-1": 0}}, "structure": {"cell": {"a": 6.403, "c": 12.398}, "sites": [["Ag", "2a", 0, 0, 0], ["Mg", "4d", 0, 0.5, 0.25], ["Ga", "2b", 0, 0, 0.5], ["Te", "8i", 0.2383, 0.2383, 0.3792]], "relaxed_in": "r²SCAN+rVV10", "starting_structure": "a calculated one from the Alexandria database"}, "ground_state": {"method": "r²SCAN+rVV10", "program": "our DFT code", "energy_above_hull_meV_per_atom": 15, "magnetic_order": "none"}, "notes_on_the_results": {"notes": ["Aligned by the mean electrostatic potential, HSE06's valence-band top lies 0.29 eV below r²SCAN+rVV10's, and its conduction-band bottom 0.16 eV above r²SCAN+rVV10's, whose gap is 1.73 eV with the supercell's settings. These values leave out spin–orbit coupling, which narrows the ground state's gap by 0.20 eV. Unless it is said below, a deep level stays put while those edges move, so its depth changes by that edge's shift.", "At the level (0/−1) the hole is localised on and around one Te (one with 1 Ag, 1 Ga, 1 Li and 1 Mg neighbours), though it is at the point of spreading. Its energy is taken from the orbital that it empties, in the distorted cell with that orbital filled, since r²SCAN would spread it out, and moves with the valence-band top from r²SCAN to HSE06. In our tests holes that spread this far over their neighbours came out 0.2 to 0.3 eV too deep in a cell of the usual size. So this acceptor may really be shallow. It isn't known whether the defect can turn positive, since no starting structure put a second hole into the first one's distortion.", "At a charge of −1, it has 4 Te at 2.69 Å, where Mg had 4 Te at 2.78 Å. At a charge of 0 the defect has the localised hole. 26% of its orbital is on one Te, with 18% on one Ag and 12% on another Te, up to 4.4 Å away. The first Te's bond to Ga, of 2.60 Å, lengthens by 0.03 Å, its bond to Li, of 2.70 Å, lengthens by 0.21 Å, its bond to Mg, of 2.75 Å, lengthens by 0.05 Å, and its bond to Ag, of 2.79 Å, lengthens by 0.01 Å.", "These energies put the crystal 15 meV per atom above its competing phases of other formulas, which is within the functional's error, so it is taken as level with them, which narrows the chemical potentials' range or fixes them.", "The following capture's numbers are only for information, and aren't settled, since the carrier is loosely trapped, and in GaN such a one's emission came out 0.8 eV too low. At a charge of 0 the defect can capture an electron from the conduction-band bottom, which frees 1.84 eV. The atoms then move, by 3.7 amu^½ Å in mass-weighted distance, and give 0.17 eV to phonons, so the emission peaks at 1.66 eV. Of that relaxation, 0.05 eV is the correction for the cell's size, mostly for the ions' polarisation beyond it. The motion and its forces are only those within the cell. By the forces that set off that motion, the phonons' mean energy is 25 meV, and so the Huang–Rhys factor is 6.9. That makes the band 0.16 eV wide at half its height in the cold, and 0.23 eV at 300 K. The two states' parabolas cross 4.0 eV up, which is the classical barrier to capture without light. Any error in HSE06's gap passes into these energies.", "With the Fermi level less than 1.03 eV below the conduction-band bottom its energy is below zero, so it would form until it had pushed the Fermi level back."]}, "run_times": {"this_property": ["Our DFT code, r²SCAN single point, 2 runs (8 atoms): 10 s (36 k-points) and 12 s (147 k-points) on 4 vCPUs (AMD EPYC).", "Our DFT code, r²SCAN single point with band energies, 3 runs (8 atoms): from 8 s (36 k-points, bands at 3 k-points) to 14 s (36 k-points, bands at 39 k-points) on 4 vCPUs (AMD EPYC), summing to 35 s.", "Our DFT code, HSE06 single point with band energies (8 atoms, 75 k-points, bands at 2 k-points): 93 s on 16 vCPUs (AMD EPYC).", "Our DFT code, r²SCAN DFPT Γ-point phonons, permittivity and Born charges with their ground state (8 atoms, 75 k-points, 7×7×7 k-mesh for the density and further k-points of its own for the field's response): 78 s on 16 vCPUs (AMD EPYC).", "pydefect, finite-size charge corrections, 10 runs: 2 to 3 s each on 4 vCPUs, summing to 21 s.", "Its runs, timed or not, include those on the perfect crystal, and any on an element, but not those behind its hull of competing phases."]}}